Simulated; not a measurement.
{"formula": "WS2", "space_group": "P6_3/mmc", "property": "point defect", "of": {"defect": "interstitial Ru"}, "method": {"name": "r²SCAN+rVV10 supercell at one k-point, searched from several starting structures in PBEsol, corrected for its size, and set against HSE06's band edges, with the energies of the states that are stable or nearly so from a larger supercell of 114 atoms", "program": "VASP 6.6.1, with our DFT code for the band edges and the permittivity, and pydefect 0.10.1 for the correction", "known_error": "Twenty-nine levels of Ti to Cu, nearly all in tetrahedral semiconductors, were 0.2 eV from measured ones on average, but both in gaps of over 3.5 eV were 0.8 too high; formation energies were 0.5 eV off for Schottky and Frenkel pairs, nearly all in halides, and a like calculation of neutral oxygen vacancies was 0.8 eV off; those tests had no larger supercell and no 4d or 5d guest."}, "notes": ["Charges from +4 to −2 were calculated, in a supercell of 54 atoms whose images lie 9.5 Å apart. There, at one mean-value k-point, away from Γ, VASP relaxed 28 defect structures with PBEsol, and then, with r²SCAN+rVV10, the best at each charge that the defect held. A relaxation stops, often at its first step in the second functional, once it is predicted to gain under 4 meV more in the first or 8 meV in the second, and that gain is counted. One that runs out of steps may have up to 50 meV left. The size correction (after Kumagai and Oba) uses a static permittivity of 5.4 to 13.3 by axis.", "The remaining notes are on the crystal's structure and ground state.", "The gap in r²SCAN+rVV10 is typically 20 to 30% too narrow, by our tests."], "caution": "Some of these results are doubtful; see the notes after them.", "values": {"host_band_gap_eV": 1.58, "stable_charges": [2, 1, 0, -1, -2], "transition_levels": [{"charges": "+2/+1", "above_valence_band_eV": 0.19, "below_conduction_band_eV": 1.38}, {"charges": "+1/0", "above_valence_band_eV": 0.39, "below_conduction_band_eV": 1.19}, {"charges": "0/-1", "above_valence_band_eV": 0.82, "below_conduction_band_eV": 0.76}, {"charges": "-1/-2", "above_valence_band_eV": 1.28, "below_conduction_band_eV": 0.3}], "formation_energy_with_fermi_level_at_valence_band_top_eV": {"+2": 2.7, "+1": 2.89, "0": 3.28, "-1": 4.1, "-2": 5.38}, "formation_energy_with_fermi_level_in_mid_gap_eV": 3.28, "growth_for_these_energies": {"favours_the_defect": "most", "chemical_potentials_from_elements_at_0_K_eV": {"Ru": 0.0}, "in_equilibrium_with": ["elemental Ru"]}, "unpaired_electrons": {"+2": 0, "+1": null, "0": null, "-1": 1, "-2": 0}, "capture_of_a_carrier": {"charge_before": -1, "captures": "hole", "zero_phonon_line_eV": 0.82, "relaxation_energy_eV": 0.11, "mean_phonon_energy_meV": 43, "huang_rhys_factor": 2.6, "classical_barrier_to_nonradiative_capture_eV": 1.12, "emission_peak_if_radiative_eV": 0.71, "emission_width_at_300_K_eV": 0.2}}, "structure": {"cell": {"a": 3.17, "c": 12.492}, "sites": [["W", "2c", "1/3", "2/3", 0.25], ["S", "4f", "1/3", "2/3", 0.6249]], "relaxed_in": "r²SCAN+rVV10", "starting_structure": "a measured one from the Crystallography Open Database"}, "ground_state": {"method": "r²SCAN+rVV10", "program": "our DFT code", "energy_above_hull_meV_per_atom": 0, "magnetic_order": "none"}, "notes_on_the_results": {"notes": ["Aligned by the mean electrostatic potential, HSE06's valence-band top lies 0.23 eV below r²SCAN+rVV10's, and its conduction-band bottom 0.20 eV above r²SCAN+rVV10's, whose gap is 1.15 eV with the supercell's settings. These values leave out spin–orbit coupling, which narrows the ground state's gap by 0.05 eV. Unless it is said below, a deep level stays put while those edges move, so its depth changes by that edge's shift.", "With r²SCAN+rVV10, VASP also relaxed the states that are stable or nearly so in a larger supercell, of 114 atoms whose images lie 13.8 Å apart, and corrected them likewise. That changed their energies by +0.14 eV at +2, +0.07 eV at +1, +0.01 eV at 0, +0.05 eV at −1 and +0.18 eV at −2. The results include those changes, while the structures, the relaxation that follows a capture and any other state's energy are the first cell's. Counting from the valence-band top, the first cell alone gave (+2/+1) at 0.27 eV; (+1/0) at 0.44 eV; (0/−1) at 0.79 eV; (−1/−2) at 1.14 eV. A still larger cell might move (−1/−2) by up to as much again, either way.", "At a charge of +2, it has 6 S at 2.39 Å. At a charge of +1, with three unpaired electrons and 61% of the atoms' spin on one Ru, it has 4 S at 2.24 to 2.27 Å. At a charge of 0, with two unpaired electrons and 60% of the atoms' spin on one Ru, it has 4 S at 2.21 to 2.26 Å. At a charge of −1, with one unpaired electron and 39% of the atoms' spin on one Ru, it has 4 S at 2.18 to 2.21 Å. At a charge of −2, it has 4 S at 2.17 to 2.22 Å.", "At a charge of −1 the defect can capture a hole from the valence-band top, which frees 0.82 eV. The atoms then move, by 1.4 amu^½ Å in mass-weighted distance, and give 0.11 eV to phonons, so the emission peaks at 0.71 eV. By the forces that set off that motion, the phonons' mean energy is 43 meV, and so the Huang–Rhys factor is 2.6. That makes the band 0.16 eV wide at half its height in the cold, and 0.20 eV at 300 K. The two states' parabolas cross 1.1 eV up, which is the classical barrier to capture without light. Any error in HSE06's gap passes into these energies. Stiff modes rule the phonons' mean energy, so the Huang–Rhys factor is a lower bound. This isn't the light of a transition within Ru's own d or f shells, which wasn't calculated. In our tests in GaN, this method's emission peaks were 0.15 to 0.9 eV too low.", "Where Ru has a partly filled d or f shell, its levels are less sure, since r²SCAN misplaces such a shell. The spin isn't settled, since in the first supercell, with one unpaired electron the charge of +1 lies only about 0.06 eV higher than with three; and with no unpaired electrons the charge of 0 lies only about 0.01 eV higher than with two. That near the valence-band top, and at so high a charge, (+2/+1) may not lie in the gap at all, given the error of the correction for the cell's size.", "These numbers aren't settled, and are only for information. With the Fermi level at the valence-band top, the formation energy came out at 4.33 eV at a charge of +4.", "The level (+2/+1) lies inside r²SCAN's own valence band, and would leave the gap if it moved with that edge to HSE06's. The charge +1 is stable by only 0.10 eV, which is within this method's error, so it may not be stable at all. Each charge's spin was chosen at a k-point that splits degenerate levels, and in PBEsol unless another came close there, so a higher one may be the true one. Only its likeliest places were calculated, so a lower one may have been missed. Only the nearest neighbours are listed, so longer bonds may be left out.", "The functionals r²SCAN+rVV10 and HSE06 agree that this defect can turn positive (a donor level) or negative (an acceptor level), and that it is stable at a charge of +2, +1, 0, −1 and −2. A level counts here however deep it is, and needn't dope the crystal. Of the levels that can be compared, (0/−1) differs most: r²SCAN+rVV10 and HSE06 put it 52% and 65% of the way up their gaps, and differ by 13% of the gap. These results aren't independent: the hybrid starts from r²SCAN+rVV10's structures and spins and tries no other charge, and r²SCAN+rVV10 takes HSE06's band edges. The defect wasn't calculated in DD-RSH-CAM.", "Across a series of dopants between the atoms in this crystal, r²SCAN+rVV10, HSE06 and DD-RSH-CAM only partly agree on the trend of the levels that all three give as values. Among 6 dopants, 10 pairs of those levels have the same charges and lie at least 5% of the gap apart in some functional, and all three put 7 of these pairs in the same order. That leaves out any level that one of them doesn't settle, on which they may agree less. On whether a dopant can turn positive, negative, both or neither anywhere in the gap, they agree for 10 of the 11 whose stable charges all three give."]}, "run_times": {"this_property": ["Our DFT code, r²SCAN single point, 2 runs (6 atoms): 5 s (98 k-points) and 5 s (432 k-points) on 4 vCPUs (AMD EPYC).", "Our DFT code, r²SCAN single point with band energies, 4 runs (6 atoms): from 4 s (98 k-points, bands at 7 k-points) to 5 s (98 k-points, bands at 21 k-points) on 4 vCPUs (AMD EPYC), summing to 18 s.", "Our DFT code, HSE06 single point with band energies (6 atoms, 243 k-points, bands at 4 k-points): 33 s on 16 vCPUs (AMD EPYC).", "Our DFT code, r²SCAN DFPT Γ-point phonons, permittivity and Born charges with their ground state (6 atoms, 243 k-points, further k-points of its own for the field's response): 18 s on 16 vCPUs (AMD EPYC).", "pydefect, finite-size charge corrections, 38 runs: 2 to 4 s each on 4 vCPUs, summing to 87 s.", "Its runs, timed or not, include those on the perfect crystal, and any on an element, but not those behind its hull of competing phases."]}}